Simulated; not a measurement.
{"formula": "GeO2", "space_group": "Pbcn", "property": "point defect", "of": {"defect": "Fe on Ge's site"}, "method": {"name": "r²SCAN supercell at one k-point, searched from several starting structures in PBEsol, corrected for its size, and set against HSE06's band edges", "program": "VASP 6.6.1, with our DFT code for the band edges and the permittivity, and pydefect 0.10.1 for the correction", "known_error": "Twenty-nine levels of Ti to Cu, nearly all in tetrahedral semiconductors, were 0.2 eV from measured ones on average, but both in gaps of over 3.5 eV were 0.8 too high; formation energies were 0.5 eV off for Schottky and Frenkel pairs, nearly all in halides, and a like calculation of neutral oxygen vacancies was 0.8 eV off."}, "notes": ["Charges from +4 to −4 were calculated, in a supercell of 96 atoms whose images lie 10.1 Å apart. There, at one mean-value k-point, away from Γ, VASP relaxed 40 defect structures with PBEsol, and then, with r²SCAN, the best at each charge that the defect held. A relaxation stops, often at its first step in the second functional, once it is predicted to gain under 4 meV more in the first or 8 meV in the second, and that gain is counted. One that runs out of steps may have up to 50 meV left. The size correction (after Kumagai and Oba) uses a static permittivity of 12.0 to 13.7 by axis.", "Only the nearest neighbours are listed, so longer bonds may be left out.", "The remaining notes are on the crystal's structure and ground state.", "The gap in r²SCAN is typically 20 to 30% too narrow, by our tests."], "caution": "Some of these results are doubtful; see the notes after them.", "values": {"stable_charges": null, "transition_levels": null, "formation_energy_with_fermi_level_at_valence_band_top_eV": null, "formation_energy_with_fermi_level_in_mid_gap_eV": null}, "structure": {"cell": {"a": 4.31, "b": 5.326, "c": 4.771}, "sites": [["Ge", "4c", 0, 0.1578, 0.25], ["O", "8d", 0.2319, 0.1133, 0.5794]], "relaxed_in": "r²SCAN", "starting_structure": "a calculated one from the Materials Project"}, "ground_state": {"method": "r²SCAN", "program": "our DFT code", "energy_above_hull_meV_per_atom": 36, "magnetic_order": "none"}, "notes_on_the_results": {"notes": ["The band edges are HSE06's, by our DFT code, 4.0 eV apart. Aligned by the mean electrostatic potential, HSE06's valence-band top lies 0.88 eV below r²SCAN's, and its conduction-band bottom 0.31 eV above r²SCAN's, whose gap is 2.79 eV with the supercell's settings. Unless it is said below, a deep level stays put while those edges move, so its depth changes by that edge's shift.", "The defect's levels aren't settled, since at a charge of −2 and −3 a run didn't finish or didn't settle.", "The study goes on without counting those runs of the defect, so none of the numbers below is settled. That leaves no calculated state at a charge of −3, though one there may be stable. It may lie far lower, so any formation energy below may be far too high, and any charge beyond those that were calculated is a guess. As the Fermi level rises through the gap, the defect's charge goes from +1 to 0, then −1. (+1/0) lies 1.58 eV above the valence-band top and 2.40 eV below the conduction-band bottom. (0/−1) lies 2.19 eV above the valence-band top and 1.79 eV below the conduction-band bottom.", "At a charge of −1, with five unpaired electrons and 85% of the atoms' spin on one Fe, it has 6 O at 1.92 to 2.03 Å, where Ge had 6 O at 1.87 to 1.94 Å. At a charge of 0, with two unpaired electrons and 87% of the atoms' spin on one Fe, it has 6 O at 1.88 Å, where Ge had 6 O at 1.87 to 1.94 Å. At a charge of +1, with three unpaired electrons and 77% of the atoms' spin on one Fe, it has 6 O at 1.84 to 1.89 Å, where Ge had 6 O at 1.87 to 1.94 Å.", "Formation energy, not settled: 1.19 eV with the Fermi level in mid-gap (−0.39 eV at the valence-band top and −0.60 eV at the conduction-band bottom), under the conditions of growth that favour the defect most, with chemical potentials, counted from the elements at 0 K, of −2.57 eV for Fe and −3.14 eV for Ge, in equilibrium with O₂ gas at 1000 K and 1 bar and solid Fe₂O₃ from the Materials Project. Where the energy is below zero, the defect would form until it had moved the Fermi level.", "At a charge of +1 the defect can capture an electron from the conduction-band bottom, which frees 2.40 eV. Its luminescence isn't settled, since its levels aren't, so these numbers are only for information. The atoms then move, by 0.9 amu^½ Å in mass-weighted distance, and give 0.62 eV to phonons, so the emission peaks at 1.77 eV. Of that relaxation, 0.33 eV is the correction for the cell's size, mostly for the ions' polarisation beyond it. The motion and its forces are only those within the cell. By the forces that set off that motion, the phonons' mean energy is 81 meV, and so the Huang–Rhys factor is 7.7. That makes the band 0.53 eV wide at half its height in the cold, and 0.55 eV at 300 K. The two states' parabolas cross 1.3 eV up, which is the classical barrier to capture without light. Any error in HSE06's gap passes into these energies.", "At a charge of −2 and −3 at least one starting structure didn't settle, or rearranged the whole cell, and is left out. Where Fe has a partly filled d or f shell, its levels are less sure, since r²SCAN misplaces such a shell.", "The remaining notes are on the crystal's structure and ground state.", "The crystal lies 36 meV per atom above another structure of this formula, one from the Materials Project in space group P4_2/mnm."]}, "run_times": {"this_property": ["Our DFT code, r²SCAN single point (12 atoms, 96 k-points): 5 s on 4 vCPUs (AMD EPYC).", "Our DFT code, HSE06 single point (12 atoms, 108 k-points): 21 s on 16 vCPUs (AMD EPYC).", "Our DFT code, r²SCAN single point with band energies (12 atoms, 216 k-points, bands at 4 k-points): 8 s on 4 vCPUs (AMD EPYC).", "Our DFT code, r²SCAN DFPT Γ-point phonons, permittivity and Born charges with their ground state (12 atoms, 150 k-points, further k-points of its own for the field's response): 25 s on 16 vCPUs (AMD EPYC).", "pydefect, finite-size charge corrections, 42 runs: 2 to 4 s each on 4 vCPUs, summing to 98 s.", "Its runs, timed or not, include those on the perfect crystal, and any on an element, but not those behind its hull of competing phases."]}}